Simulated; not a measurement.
{"material": "amorphous Al₀.₅B₀.₅O₀.₆N₀.₆ on Si", "family": "amorphous insulators on silicon, germanium and other cubic channels", "design": {"channel": "Si", "host": "B", "guest": "Al", "share": 0.5, "nitrogen": 0.5}, "what": "one cell of amorphous Al₀.₅B₀.₅O₀.₆N₀.₆", "formula": "Al32B32N38O39", "method": "Quenched from the melt with the learned potential PET-MAD, which also gave the vibrations, and relaxed with its cell in r²SCAN (our DFT code). The gap with vibrations is from one snapshot, so its difference from the gap at rest is noisy. A gap is at Γ. It passes over one filled level for every 20 anions, and up to as many empty ones that are spread over fewer than ten atoms. The optical permittivity is from r²SCAN in VASP.", "check_against_measurements": {"summary": "This method failed its check, against internal photoemission from one group on 12 channels and photoemission from seven groups on silicon. Between channels, a change in the insulator's conduction edge over the channel's valence edge was 0.68 eV off (root mean square), where 0.5 was allowed and predicting no change gives 0.70. A change of insulator was 0.69 eV off for electrons, against 0.64, and 0.87 for holes, against 0.92. Without silica, both were about twice as far off as predicting no change. Against internal photoemission, the conduction edges of insulators other than silica lay 0.5 eV too low on silicon, on average, and 0.5 eV too high on germanium. Barriers for holes were 0.7 eV too high on average, and Al₂O₃'s and HfO₂'s on silicon 0.9 to 2.3 eV too high. Nine of the alloy channels weren't compared, SiGe among them. The channel's gap, which the barrier for electrons subtracts, is unchecked, as are the density, the permittivity and the bonds.", "properties": {}}, "caveats": ["By our own rule, a cell is partly crystallised if its cations' strongest Bragg peak is over half a perfect crystal's. Glassy ones have 0.15 to 0.4 of it, and some lie between.", "The hybrid's gaps of these glasses can miss those of real films by about 2 eV either way. Silica's is 9.9 eV against a measured 8.9 (Afanas'ev and Stesmans, 2000)."], "quench_ps": 13.8, "partly_crystallised": false, "density_g_cm3": 2.355, "optical_permittivity_zz": 2.878, "gap_ev": {"r2scan": 3.623, "hse06": 4.518, "dielectric_dependent_pbe0": 6.1, "dielectric_dependent_pbe0_with_vibrations": 5.833}, "cations": {"Al": {"anions_around": 4.375, "median_bond_angstrom": 1.852}, "B": {"anions_around": 2.906, "median_bond_angstrom": 1.439}}, "largest_force_left_ev_angstrom": 0.035, "structure_from_learned_potential": {"lattice_angstrom": [[11.872, 0.0, 0.0], [0.0, 11.872, 0.0], [0.0, 0.0, 11.872]], "sites_fractional": [["N", 0.4802, 0.1518, 0.3131], ["O", 0.9634, 0.0766, 0.1875], ["O", 0.1158, 0.1856, 0.0328], ["Al", 0.9217, 0.0447, 0.468], ["O", 0.6737, 0.1832, 0.5598], ["B", 0.6694, 0.6937, 0.2236], ["N", 0.8318, 0.9958, 0.7784], ["O", 0.2321, 0.852, 0.709], ["O", 0.3405, 0.1159, 0.9668], ["O", 0.9119, 0.9154, 0.548], ["B", 0.6133, 0.5186, 0.6813], ["N", 0.9849, 0.4175, 0.4247], ["N", 0.096, 0.9281, 0.2212], ["Al", 0.1268, 0.4271, 0.8582], ["Al", 0.4179, 0.2879, 0.2773], ["Al", 0.8369, 0.9861, 0.9386], ["B", 0.5108, 0.3058, 0.9467], ["N", 0.3211, 0.4349, 0.6826], ["Al", 0.5377, 0.1571, 0.6103], ["N", 0.2889, 0.8025, 0.0479], ["B", 0.6815, 0.7362, 0.6101], ["B", 0.1167, 0.1599, 0.3673], ["O", 0.9908, 0.5864, 0.5529], ["Al", 0.8322, 0.6044, 0.6318], ["N", 0.1497, 0.1391, 0.2507], ["B", 0.3857, 0.54, 0.7033], ["B", 0.435, 0.3884, 0.653], ["N", 0.8537, 0.2477, 0.0438], ["Al", 0.3753, 0.7908, 0.7067], ["N", 0.771, 0.7008, 0.1511], ["O", 0.0296, 0.5265, 0.8834], ["B", 0.2833, 0.0876, 0.8527], ["O", 0.8009, 0.4371, 0.9113], ["N", 0.2988, 0.255, 0.1764], ["B", 0.0624, 0.0456, 0.2569], ["N", 0.4959, 0.4986, 0.6691], ["Al", 0.889, 0.138, 0.7272], ["N", 0.5965, 0.0013, 0.2043], ["O", 0.9693, 0.0445, 0.9725], ["Al", 0.4935, 0.8973, 0.5398], ["N", 0.1823, 0.7115, 0.8813], ["Al", 0.1754, 0.3193, 0.2535], ["Al", 0.1367, 0.5785, 0.568], ["O", 0.0296, 0.1661, 0.7754], ["B", 0.1078, 0.3898, 0.0743], ["O", 0.775, 0.2142, 0.7841], ["O", 0.934, 0.7009, 0.937], ["O", 0.3554, 0.0451, 0.7732], ["O", 0.6837, 0.4397, 0.7198], ["Al", 0.0897, 0.1086, 0.91], ["Al", 0.0276, 0.6668, 0.8104], ["O", 0.7851, 0.0779, 0.4228], ["B", 0.7658, 0.1397, 0.5167], ["Al", 0.8868, 0.8762, 0.6967], ["Al", 0.2643, 0.4771, 0.4159], ["O", 0.8878, 0.6079, 0.7656], ["B", 0.2097, 0.3945, 0.6501], ["N", 0.0399, 0.3613, 0.1631], ["B", 0.9543, 0.7984, 0.9886], ["B", 0.3672, 0.0358, 0.0471], ["Al", 0.9988, 0.9523, 0.0995], ["O", 0.0564, 0.8522, 0.9862], ["Al", 0.139, 0.8617, 0.8375], ["N", 0.3069, 0.0328, 0.1487], ["O", 0.4678, 0.0461, 0.5323], ["B", 0.4638, 0.0069, 0.7593], ["O", 0.879, 0.5379, 0.0706], ["O", 0.1854, 0.9971, 0.8789], ["N", 0.887, 0.7671, 0.405], ["O", 0.0103, 0.8175, 0.7614], ["B", 0.5827, 0.9093, 0.2764], ["B", 0.2376, 0.8532, 0.5892], ["Al", 0.2465, 0.8862, 0.1907], ["Al", 0.6881, 0.085, 0.8125], ["O", 0.1462, 0.6179, 0.7127], ["N", 0.8053, 0.7621, 0.6072], ["B", 0.6806, 0.4961, 0.2121], ["Al", 0.022, 0.4766, 0.2835], ["O", 0.1471, 0.8586, 0.5222], ["B", 0.2557, 0.1366, 0.1914], ["N", 0.5569, 0.0809, 0.7436], ["O", 0.4072, 0.3237, 0.9597], ["Al", 0.9831, 0.2037, 0.106], ["B", 0.9057, 0.6876, 0.3348], ["Al", 0.2397, 0.625, 0.2143], ["O", 0.5245, 0.379, 0.2235], ["N", 0.4501, 0.9465, 0.0111], ["N", 0.1256, 0.349, 0.7275], ["N", 0.2418, 0.7685, 0.2992], ["B", 0.3797, 0.8595, 0.0191], ["Al", 0.7167, 0.3463, 0.827], ["Al", 0.2705, 0.257, 0.9966], ["B", 0.5659, 0.1203, 0.2328], ["N", 0.0517, 0.0565, 0.3926], ["O", 0.3936, 0.4205, 0.3706], ["N", 0.6286, 0.582, 0.2592], ["B", 0.2341, 0.6558, 0.7865], ["B", 0.0865, 0.3634, 0.4632], ["O", 0.2793, 0.9872, 0.3759], ["O", 0.6646, 0.8287, 0.0357], ["Al", 0.4757, 0.5274, 0.2816], ["N", 0.1367, 0.2713, 0.4033], ["B", 0.8642, 0.8131, 0.5093], ["N", 0.6206, 0.2896, 0.9349], ["N", 0.9266, 0.6025, 0.2586], ["B", 0.6197, 0.3222, 0.185], ["B", 0.7649, 0.7985, 0.0763], ["O", 0.4756, 0.8908, 0.74], ["N", 0.1771, 0.4898, 0.2878], ["N", 0.6994, 0.0524, 0.9668], ["N", 0.1701, 0.4236, 0.5376], ["O", 0.4667, 0.2864, 0.6235], ["B", 0.9302, 0.4969, 0.4976], ["N", 0.3495, 0.6443, 0.7533], ["Al", 0.7105, 0.1915, 0.0366], ["N", 0.7143, 0.402, 0.1634], ["O", 0.8776, 0.1434, 0.5793], ["B", 0.2128, 0.7138, 0.0055], ["Al", 0.6037, 0.9612, 0.052], ["N", 0.5041, 0.8953, 0.3769], ["N", 0.2189, 0.1962, 0.8398], ["N", 0.6071, 0.7864, 0.264], ["Al", 0.3246, 0.7336, 0.4241], ["B", 0.1324, 0.236, 0.7697], ["B", 0.86, 0.615, 0.1573], ["N", 0.867, 0.8641, 0.0438], ["O", 0.1699, 0.6426, 0.0811], ["O", 0.821, 0.5021, 0.5256], ["O", 0.6718, 0.6233, 0.6533], ["O", 0.2561, 0.6134, 0.4854], ["O", 0.5991, 0.8012, 0.5778], ["O", 0.3778, 0.5838, 0.1959], ["N", 0.353, 0.8209, 0.5532], ["Al", 0.8244, 0.3931, 0.0552], ["N", 0.6254, 0.206, 0.1662], ["Al", 0.1543, 0.9093, 0.3792], ["Al", 0.4157, 0.0337, 0.3863], ["Al", 0.8857, 0.5571, 0.9109], ["N", 0.1834, 0.3938, 0.9924], ["B", 0.5191, 0.7746, 0.3461], ["O", 0.4631, 0.6813, 0.3837]]}, "structure_after_r2scan": {"lattice_angstrom": [[11.859, -0.063, -0.022], [-0.063, 11.774, -0.103], [-0.022, -0.103, 11.949]], "sites_fractional": [["N", 0.4806, 0.1533, 0.3161], ["O", 0.9643, 0.0768, 0.1871], ["O", 0.117, 0.1846, 0.0335], ["Al", 0.9237, 0.0458, 0.4697], ["O", 0.6767, 0.1879, 0.5593], ["B", 0.6717, 0.6939, 0.2264], ["N", 0.8305, 0.9951, 0.7792], ["O", 0.2303, 0.851, 0.7066], ["O", 0.3407, 0.1168, 0.9695], ["O", 0.9132, 0.9173, 0.5502], ["B", 0.6136, 0.5185, 0.6818], ["N", 0.9845, 0.4163, 0.4225], ["N", 0.0965, 0.927, 0.2196], ["Al", 0.1293, 0.4257, 0.8606], ["Al", 0.419, 0.2899, 0.2812], ["Al", 0.8362, 0.9854, 0.9386], ["B", 0.511, 0.3062, 0.9491], ["N", 0.3205, 0.4378, 0.6825], ["Al", 0.5406, 0.1628, 0.6099], ["N", 0.2885, 0.8007, 0.0476], ["B", 0.6826, 0.734, 0.6077], ["B", 0.1191, 0.159, 0.3672], ["O", 0.9889, 0.5876, 0.5506], ["Al", 0.8341, 0.6028, 0.6301], ["N", 0.1517, 0.1391, 0.2501], ["B", 0.3857, 0.544, 0.7028], ["B", 0.4337, 0.3918, 0.6524], ["N", 0.8519, 0.2469, 0.0433], ["Al", 0.3738, 0.7933, 0.7019], ["N", 0.7728, 0.7006, 0.1538], ["O", 0.0288, 0.5226, 0.8819], ["B", 0.2847, 0.0885, 0.8557], ["O", 0.7986, 0.4357, 0.9109], ["N", 0.301, 0.2549, 0.1777], ["B", 0.063, 0.0452, 0.2555], ["N", 0.4957, 0.5026, 0.6692], ["Al", 0.8893, 0.1379, 0.729], ["N", 0.5949, 0.0008, 0.2063], ["O", 0.9693, 0.0438, 0.9732], ["Al", 0.4948, 0.8993, 0.5473], ["N", 0.1809, 0.7096, 0.8812], ["Al", 0.1741, 0.3159, 0.2533], ["Al", 0.135, 0.5807, 0.5671], ["O", 0.0305, 0.1642, 0.778], ["B", 0.1077, 0.3891, 0.0754], ["O", 0.7755, 0.2136, 0.7847], ["O", 0.9324, 0.6989, 0.9344], ["O", 0.3565, 0.0421, 0.7775], ["O", 0.681, 0.4369, 0.719], ["Al", 0.0902, 0.1073, 0.9107], ["Al", 0.0273, 0.6629, 0.8097], ["O", 0.7877, 0.0794, 0.4238], ["B", 0.7681, 0.1423, 0.5175], ["Al", 0.888, 0.8755, 0.6971], ["Al", 0.2621, 0.4772, 0.4161], ["O", 0.8884, 0.6031, 0.7631], ["B", 0.2087, 0.3964, 0.6505], ["N", 0.0403, 0.3583, 0.1629], ["B", 0.953, 0.7975, 0.9872], ["B", 0.3672, 0.0351, 0.0469], ["Al", 0.9987, 0.9512, 0.0993], ["O", 0.056, 0.8512, 0.9863], ["Al", 0.1387, 0.8602, 0.8373], ["N", 0.3083, 0.031, 0.1483], ["O", 0.4696, 0.0491, 0.5347], ["B", 0.4649, 0.0135, 0.7544], ["O", 0.8804, 0.5379, 0.0698], ["O", 0.1861, 0.9958, 0.8803], ["N", 0.8833, 0.7709, 0.4027], ["O", 0.0096, 0.8155, 0.7615], ["B", 0.5824, 0.9095, 0.2793], ["B", 0.2362, 0.8532, 0.5865], ["Al", 0.2465, 0.8839, 0.1892], ["Al", 0.6879, 0.0847, 0.8132], ["O", 0.1455, 0.6175, 0.7113], ["N", 0.8063, 0.7613, 0.605], ["B", 0.6755, 0.4946, 0.2129], ["Al", 0.0219, 0.4752, 0.2829], ["O", 0.1459, 0.8587, 0.5191], ["B", 0.2582, 0.1348, 0.1923], ["N", 0.5573, 0.0888, 0.7434], ["O", 0.4083, 0.3275, 0.9652], ["Al", 0.9818, 0.2027, 0.1032], ["B", 0.9045, 0.6887, 0.3342], ["Al", 0.241, 0.6215, 0.2118], ["O", 0.5269, 0.3808, 0.2306], ["N", 0.4503, 0.9456, 0.0091], ["N", 0.1274, 0.3473, 0.7277], ["N", 0.2429, 0.7679, 0.2963], ["B", 0.3795, 0.8574, 0.0173], ["Al", 0.714, 0.3452, 0.8255], ["Al", 0.2723, 0.259, 0.0035], ["B", 0.5632, 0.1208, 0.2334], ["N", 0.0525, 0.0557, 0.3915], ["O", 0.393, 0.4235, 0.3742], ["N", 0.6304, 0.5833, 0.2634], ["B", 0.2336, 0.6575, 0.7852], ["B", 0.085, 0.3633, 0.4636], ["O", 0.2805, 0.9903, 0.3778], ["O", 0.6625, 0.8251, 0.0399], ["Al", 0.4755, 0.5337, 0.2876], ["N", 0.1361, 0.2715, 0.4036], ["B", 0.8643, 0.8143, 0.509], ["N", 0.6201, 0.2877, 0.934], ["N", 0.9275, 0.6016, 0.2587], ["B", 0.6178, 0.3228, 0.1849], ["B", 0.7641, 0.7962, 0.0781], ["O", 0.4781, 0.8979, 0.7197], ["N", 0.1775, 0.4881, 0.2873], ["N", 0.6973, 0.0491, 0.9658], ["N", 0.1672, 0.4247, 0.5391], ["O", 0.465, 0.2894, 0.62], ["B", 0.928, 0.4955, 0.4944], ["N", 0.3495, 0.6492, 0.7528], ["Al", 0.7078, 0.1905, 0.036], ["N", 0.7118, 0.4021, 0.1605], ["O", 0.88, 0.1454, 0.5817], ["B", 0.2113, 0.7109, 0.0049], ["Al", 0.6033, 0.9592, 0.0549], ["N", 0.5058, 0.896, 0.3807], ["N", 0.2209, 0.1958, 0.8407], ["N", 0.6093, 0.787, 0.2674], ["Al", 0.3236, 0.7347, 0.421], ["B", 0.1351, 0.2345, 0.7707], ["B", 0.8625, 0.615, 0.1576], ["N", 0.8654, 0.8626, 0.0426], ["O", 0.1692, 0.6396, 0.0799], ["O", 0.8189, 0.4997, 0.5227], ["O", 0.6742, 0.6222, 0.6539], ["O", 0.2526, 0.6159, 0.4836], ["O", 0.6004, 0.7968, 0.5722], ["O", 0.3789, 0.5801, 0.1949], ["N", 0.3509, 0.8219, 0.5504], ["Al", 0.8216, 0.3934, 0.0536], ["N", 0.6196, 0.2054, 0.1627], ["Al", 0.155, 0.9118, 0.3781], ["Al", 0.4183, 0.0343, 0.3904], ["Al", 0.8858, 0.5545, 0.9092], ["N", 0.1843, 0.3952, 0.9952], ["B", 0.5216, 0.775, 0.349], ["O", 0.4629, 0.6801, 0.3837]]}, "run_times": ["r²SCAN and HSE06 on the channel's crystal in our DFT code (8 atoms): 26 s on 16 vCPUs (Intel Xeon).", "melt, quench and vibrations of the glass with PET-MAD, 6 runs (141 atoms): 1,379 to 2,141 s each on 4 vCPUs (Intel Xeon).", "r²SCAN relaxation of the glass in our DFT code, 6 runs (141 atoms): 123 to 477 s each on 16 vCPUs (AMD EPYC, Intel Xeon).", "levels of the glass in our DFT code, once with HSE06 and twice with dielectric-dependent PBE0, 6 runs (141 atoms): 166 to 374 s each on 16 vCPUs (AMD EPYC, Intel Xeon).", "melt and quench of the insulator on the channel with PET-MAD, 10 runs (259 atoms): 639 to 1,161 s each on 16 vCPUs (AMD EPYC, Intel Xeon).", "r²SCAN relaxation of the stack in our DFT code, 10 runs (259 atoms): 107 to 294 s each on 16 vCPUs (AMD EPYC, Intel Xeon)."]}